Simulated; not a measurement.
{"formula": "AgPdF3", "space_group": "P2_1/m", "property": "band gap", "method": {"name": "HSE06, without phonons or spin–orbit coupling, but for the values that name the coupling", "program": "dft", "known_error": "We have no test on such crystals, and in our tests on nine compounds of Pd, Pt or Ir without moments, none an oxide, fluoride or chloride, HSE06 missed the measured gap by 0.3 eV on average, either way."}, "notes": ["Coordinates of k are in the reciprocal axes of the conventional cell."], "structure": {"cell": {"a": 4.33, "b": 6.733, "c": 4.87, "beta": 96.83}, "sites": [["Ag", "2e", 0.3366, 0.25, 0.413], ["Pd", "2a", 0, 0, 0], ["F", "2e", 0.8316, 0.25, 0.8203], ["F", "4f", 0.2878, 0.5182, 0.7202]], "relaxed_in": "r²SCAN", "starting_structure": "a calculated one from the Alexandria database"}, "values": {"band_gap_eV": 2.22, "gap_type": "indirect", "valence_top_at": "zone-boundary point k = (0.5, 0, 0)", "conduction_bottom_at": "zone-boundary point k = (0.5, 0, −0.5)", "least_direct_gap_eV": 2.38, "least_direct_gap_at": "zone-boundary point k = (0.5, 0, −0.5)", "band_gap_with_spin_orbit_eV": 2.21}, "ground_state": {"method": "r²SCAN", "program": "dft", "energy_above_hull_meV_per_atom": 7, "band_gap_eV": 0.67, "magnetic_order": "none"}, "notes_on_the_results": {"notes": ["The gap with spin–orbit coupling is HSE06's, less the 0.01 eV that the coupling takes from the gap in r²SCAN on this structure."]}, "run_times": {"this_property": ["HSE06 single point with band energies (10 atoms, 126 k-points, bands at 5 k-points): 28 s on 16 vCPUs (AMD EPYC).", "r²SCAN+SOC single point with band energies (10 atoms, 120 k-points, with a search for the band edges over many further k-points): 14 s on 16 vCPUs (AMD EPYC).", "Together these used 11 vCPU-minutes.", "Of these, the runs added for a study of the band edges with spin–orbit coupling (methods run: r²SCAN+SOC) used 3.7 vCPU-minutes.", "A calculation may also rest on runs that weren't added for it."]}}